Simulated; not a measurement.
{"formula": "CuCrP2S6", "space_group": "P2_1/c", "property": "magnetic ground state among collinear orders", "method": {"name": "r²SCAN+rVV10", "program": "dft", "known_error": "On insulators without a U in our tests, it told rightly whether a magnet has a net moment or is an antiferromagnet in 124 of 135, missed measured ordered moments by 0.4 μB on average, and gave an order to 9 of 22 that really have none. Its competing phases and elements may have used any of our builds. Put on one zero, their energies agreed within 0.13 meV per atom in nine of ten, but about one magnetic run in fifty ended in another state."}, "notes": ["The moments are spins alone, and a site's is that within a sphere whose radius is about 0.4 of its atom's shortest bond.", "A measured crystal that otherwise matches it is reported with a distortion to a lower symmetry, which the calculated one lacks.", "Without a U, the gap in r²SCAN+rVV10 of a compound with moments on an open d shell can be several times too narrow."], "caution": "Some of these results are doubtful; see the notes after them.", "values": {"magnetic_order": "antiferromagnetic", "kind_of_order_is_decided_in_this_method": false, "net_moment_μB_per_formula_unit": 0.0, "site_moments_μB": {"Cr": [2.76, -2.76]}, "list_of_orders": [{"order": "the ground state's order (spins opposed in none of the Cr–Cr pairs at 5.93 Å, all at 6.74 Å and all at 6.77 Å)", "energy_meV_per_magnetic_atom": -0.5}, {"order": "parallel spins", "energy_meV_per_magnetic_atom": 0}, {"order": "spins opposed in 1/4 of the Cr–Cr pairs at 5.93 Å, none at 6.74 Å and all at 6.77 Å", "energy_meV_per_magnetic_atom": 3.2}, {"order": "spins opposed in 1/4 of the Cr–Cr pairs at 5.93 Å, all at 6.74 Å and none at 6.77 Å", "energy_meV_per_magnetic_atom": 3.6}, {"order": "spins opposed in all of the Cr–Cr pairs at 5.93 Å, none at 6.74 Å and all at 6.77 Å", "energy_meV_per_magnetic_atom": 8.3}]}, "structure": {"cell": {"a": 5.936, "b": 10.295, "c": 13.448, "beta": 106.62}, "sites": [["Cu", "4e", 0.179, 0.2517, 0.1394], ["Cr", "4e", 0.2514, 0.585, 0.2492], ["P", "4e", 0.2057, 0.5859, 0.6678], ["P", "4e", 0.3115, 0.5787, 0.836], ["S", "4e", -0.0033, 0.0605, 0.6223], ["S", "4e", 0.0224, 0.571, 0.3744], ["S", "4e", 0.0228, 0.7476, 0.1299], ["S", "4e", 0.4667, 0.7417, 0.3802], ["S", "4e", 0.4857, 0.5806, 0.1266], ["S", "4e", 0.4903, 0.072, 0.8695]], "relaxed_in": "r²SCAN+rVV10", "starting_structure": "a calculated one from the Materials Project"}, "ground_state": {"method": "r²SCAN+rVV10", "program": "dft", "energy_above_hull_meV_per_atom": 0}, "notes_on_the_results": {"notes": ["By their coarse meshes of k-points, the list's energies can be several meV off.", "The magnetic order is undecided, since the lowest states are too close to rank with confidence. One of them has a net moment of 3.0 μB per formula unit, and the values are for another. Spins are parallel out to 5.95 Å, and opposed in all of the Cr–Cr pairs at 6.74 Å and in all at 6.77 Å. The spins form alternating (001) layers, 6.4 Å apart.", "This is the lowest state found from 25 collinear starts. The list's distances and energies, per Cr, are from rougher runs with fewer k-points, on the structure relaxed from parallel spins. With the full k-points, and relaxed only where that promised a gain, this state lies 0.4 meV per Cr below parallel spins. Relaxing this order promised next to no gain, so its structure is the one to which the parallel start relaxed. The gap depends on the order: in r²SCAN+rVV10 and on the same k-points, another state, with a net moment of 3.0 μB per formula unit, has a gap that is 0.08 eV narrower. The list leaves out further states, from +3.6 up."]}}